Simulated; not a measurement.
{"formula": "VOF2", "space_group": "P1", "property": "Bader charges", "method": {"name": "r²SCAN+U (U = 1 eV on V), with Bader's analysis of the density", "program": "our DFT code", "known_error": "In our tests on over 100 crystals, our DFT code's and VASP's mean charges of an element differed by 0.01 e in the median, and by about 0.3 e at most, in perchlorates, where our DFT code's match a calculation with all the electrons."}, "notes": ["Sites are numbered by element in the order of the structure's list, and are given only where an element's atoms differ by 0.05 e or more.", "A Bader charge is not an oxidation state: in a salt it's usually smaller, and in an alloy it also counts how the atoms share the space.", "Our own script averages the atoms' charges, and gives any maximum of the density on a bond between two like atoms of a non-metal or metalloid to those atoms.", "The remaining notes are on the crystal's structure and ground state.", "In our tests on five chlorides and bromides, the gap in r²SCAN with a U was up to 1.5 eV too narrow. We have tested no fluoride, whose gap may be several eV too narrow.", "r²SCAN+U can choose the wrong magnetic order, or give one to a crystal that really has none.", "With a U, an order of the d orbitals can distort a crystal far more than it really does."], "caution": "The crystal's structure or ground state is in some doubt; see the notes after the results.", "structure": {"cell": {"a": 5.115, "b": 5.13, "c": 13.118, "alpha": 89.2, "beta": 89.74, "gamma": 60.23}, "sites": [["V", "1a", 0, 0, 0], ["V", "1a", 0.0259, 0.9787, 0.5051], ["V", "1a", 0.3261, 0.316, 0.3429], ["V", "1a", 0.3804, 0.3306, 0.8347], ["V", "1a", 0.6473, 0.6307, 0.1712], ["V", "1a", 0.7239, 0.643, 0.6671], ["O", "1a", 0.1241, 0.2318, 0.4201], ["O", "1a", 0.3731, 0.7253, 0.09], ["O", "1a", 0.4456, 0.5426, 0.758], ["O", "1a", 0.6024, 0.4154, 0.2543], ["O", "1a", 0.7083, 0.2181, 0.9266], ["O", "1a", 0.9316, 0.7202, 0.591], ["F", "1a", 0.0157, 0.5831, 0.2542], ["F", "1a", 0.0332, 0.3657, 0.7585], ["F", "1a", 0.1062, 0.6341, 0.9266], ["F", "1a", 0.2897, 0.055, 0.9237], ["F", "1a", 0.2945, 0.6488, 0.4223], ["F", "1a", 0.3487, 0.9092, 0.5952], ["F", "1a", 0.4348, 0.9898, 0.248], ["F", "1a", 0.6302, 0.9556, 0.7638], ["F", "1a", 0.7032, 0.0492, 0.417], ["F", "1a", 0.7561, 0.3075, 0.589], ["F", "1a", 0.7882, 0.8927, 0.095], ["F", "1a", 0.9542, 0.3178, 0.093]], "relaxed_in": "r²SCAN+U (U = 1 eV on V)", "starting_structure": "a calculated one from the Materials Project"}, "values": {"mean_charges_e": {"V": 2.3, "O": -0.89, "F": -0.71}, "charges_of_unlike_sites_e": {"V1": 2.31, "V2": 2.19, "V3": 2.29, "V4": 2.31, "V5": 2.43, "V6": 2.28}, "mean_basin_volumes_Å3": {"V": 7.0, "O": 14.9, "F": 13.7}}, "ground_state": {"method": "r²SCAN+U", "program": "our DFT code", "energy_above_hull_meV_per_atom": 31, "magnetic_order": "ferrimagnetic", "kind_of_order_is_decided_in_this_method": false}, "notes_on_the_results": {"notes": ["The remaining notes are on the crystal's structure and ground state.", "The crystal's relaxation began in space group P-1 with 24 atoms in the primitive cell, and didn't keep that symmetry.", "The crystal lies 31 meV per atom above another structure of this formula, one from our own calculations in space group Cc.", "The magnetic order is undecided, since the order that was lowest in rougher runs has no final run on this structure.", "The pattern of the opposed spins is in doubt, since the order that was lowest in rougher runs seems to lack a change of structure by which the ground state gained."]}, "run_times": {"this_property": ["Our DFT code, r²SCAN+U single point with Bader charges (24 atoms, 192 k-points, spin-polarised): 5.1 min on 16 vCPUs (Intel Xeon)."]}}